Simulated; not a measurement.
{"formula": "Y2Co3Ru", "space_group": "R-3m", "property": "electric field gradients and quadrupole couplings", "method": {"name": "r²SCAN", "program": "dft", "known_error": "In our tests on 74 crystals, none a known magnet or with a U, 83 quadrupole couplings lay typically 10% from the measured ones, but small ones can be far off, and in four salts with nearly degenerate d orbitals Fe's Mössbauer splittings were mostly 1.6 to 3 times too large."}, "notes": ["The gradients are for atoms at rest. Vzz is the tensor's principal value of largest size. A coupling is the size of eQVzz/h, for the isotope's tabulated quadrupole moment Q (Stone, IAEA, INDC(NDS)-0833, 2021).", "The gradients are those of the magnetic state, whose order, uneven filling of the orbitals or slight distortion can give a site a gradient or an asymmetry that the structure's symmetry forbids. Where it makes a site's atoms differ, the largest is given. An NQR line leaves out the hyperfine field of that order, which would split it.", "The remaining notes are on the crystal's structure and ground state.", "r²SCAN puts the magnetic metals Cr, Fe and Co too low in energy beside many of their compounds, so one that has been made can seem unstable, most of all where that element is among its competing phases.", "r²SCAN can give a metal moments that are too large, or that the real one lacks, and can choose the wrong order."], "caution": "Some of these results are doubtful; see the notes after them.", "structure": {"cell": {"a": 5.202, "c": 12.482}, "sites": [["Y", "6c", 0, 0, 0.3732], ["Co", "9d", 0.5, 0, 0.5], ["Ru", "3a", 0, 0, 0]], "relaxed_in": "r²SCAN", "starting_structure": "a calculated one from the Alexandria database"}, "values": {"sites": {"Y": {"Vzz_1e21_V_per_m2": 1.91, "asymmetry": 0.0}, "Co": {"Vzz_1e21_V_per_m2": -2.92, "asymmetry": 0.89, "Vzz_axis": "at 15° to its shortest bond (to Ru)", "isotope": "59Co", "quadrupole_coupling_size_MHz": 29.6, "highest_NQR_line_MHz": 5.81}, "Ru": {"Vzz_1e21_V_per_m2": -3.65, "asymmetry": 0.0, "isotope": "101Ru", "quadrupole_coupling_size_MHz": 40.6, "highest_NQR_line_MHz": 12.2}}}, "ground_state": {"method": "r²SCAN", "program": "dft", "energy_above_hull_meV_per_atom": 22, "magnetic_order": "ferromagnetic"}, "notes_on_the_results": {"notes": ["By Löwdin's projections, Co's d orbitals hold 7.75 electrons, and dxy + dx²−y² − (dxz + dyz)/2 − dz² is +0.11, with z along the axis of Vzz. These counts move charge from anions to cations, so they compare only between sites with like neighbours, and to about 0.03 electron. A positive imbalance makes Vzz more positive, but uneven p orbitals, which aren't counted, often outweigh it.", "At Y and Ru, a coarser mesh of k-points may change the gradient by up to a quarter, or by 0.04 × 10²¹ V/m² where it is small.", "Where the asymmetry is near 1, Vzz's sign and axis say little.", "The remaining notes are on the crystal's structure and ground state.", "The search of magnetic orders also led to another form, with space group C2/m and 16.33 Å³ per atom, which is 4 meV per atom lower.", "The ground state leaves out spin–orbit coupling, which is strong on Ru, and can change or remove the moments, and with them the order and any gap."]}, "run_times": {"this_property": ["r²SCAN single point with electric field gradients, 2 runs (6 atoms, spin-polarised): 38 s (2,000 k-points) and 53 s (16×16×16 k-mesh) on 16 vCPUs (AMD EPYC).", "r²SCAN single point (6 atoms, 1,024 k-points, spin-polarised): 57 s on 4 vCPUs (AMD EPYC).", "Together these used 28 vCPU-minutes."]}}